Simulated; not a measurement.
{"formula": "Tl3SrMn2Cl9", "space_group": "P-3m1", "property": "orbital make-up of the electronic states", "method": {"name": "r²SCAN+U+rVV10 (U = 1.7 eV on Mn), with Löwdin's projections of the states", "program": "our DFT code", "known_error": "In our tests on eleven compounds of Cr to Ni, VASP's U, which acts on other orbitals than our DFT code's, gave the d states 1 to 9 points more of the valence edge, in one made the lowest empty state another band's, and moved the d states' centre up by up to 0.4 eV and the anion's p down by up to 0.6 in the five where those were compared, while another choice of orbitals often changes a share by 10 to 60% of itself."}, "notes": ["Our DFT code projects the states on free atoms' orbitals, made orthogonal by Löwdin's method, and our own script averages over energy, so counts and shares are approximate.", "A shell's centre is the mean energy of the middle 80% of its filled states, over all its element's atoms, and its marks are the means around their 10% and 90% points. Its count includes its share of the bonds, so a formally empty shell has one too.", "Energies are from the valence-band top, and states are counted down to −12 eV, or −17 for Tl 6s, Tl 6p and Cl 3p. A shell may have gaps between its marks, so its centre is a mean and needn't be a level. Weight in a distant band can pull a mark far out, and the centre too.", "The U lowers the filled states of the shell that it acts on and raises the empty ones, so these figures depend on its size.", "The shares of the highest filled and the lowest empty state are means over any states that are degenerate with them. Those within 0.3 eV can differ, since a flatter band nearby can outweigh that state.", "The rest of the states lies in shells that aren't named, such as most elements' outer s, or in no orbital, as between the atoms. Most metals' empty p shells aren't projected on, so their neighbours' counts and shares take in part of that weight.", "The empty d shell of Sr is projected on for the shares, and not for the counts.", "The d shell of Sr is wide enough to take in part of the neighbours' states, so its weight in the filled states can be too high.", "These states are calculated without spin–orbit coupling, which would split Tl 6p.", "The remaining notes are on the crystal's structure and ground state.", "In our tests on five chlorides and bromides, the gap in r²SCAN with a U was up to 1.5 eV too narrow.", "With spin–orbit coupling a gap in r²SCAN+U+rVV10 is usually too narrow, so it needn't be nearer the real one than the gap without.", "r²SCAN+U+rVV10 can choose the wrong magnetic order, or give one to a crystal that really has none."], "structure": {"cell": {"a": 7.192, "c": 9.427}, "sites": [["Tl", "1a", 0, 0, 0], ["Tl", "2d", "1/3", "2/3", 0.2671], ["Sr", "1b", 0, 0, 0.5], ["Mn", "2d", "1/3", "2/3", 0.8393], ["Cl", "3e", 0.5, 0, 0], ["Cl", "6i", 0.1688, 0.8312, 0.6971]], "relaxed_in": "r²SCAN+U+rVV10 (U = 1.7 eV on Mn)", "starting_structure": "a calculated one from the Alexandria database"}, "values": {"filled_shells": {"Tl 6s": {"electrons_per_atom": 2.0, "centre_eV": -3.35, "lower_mark_eV": -4.5, "upper_mark_eV": -1.0}, "Tl 6p": {"electrons_per_atom": 0.7, "centre_eV": null, "lower_mark_eV": null, "upper_mark_eV": -1.3}, "Mn 3d": {"electrons_per_atom": 5.2, "centre_eV": -2.43, "lower_mark_eV": -3.9, "upper_mark_eV": -0.3}, "Cl 3p": {"electrons_per_atom": 5.6, "centre_eV": -1.89, "lower_mark_eV": -3.8, "upper_mark_eV": -0.8}}, "shares_within_0.3_eV_of_the_valence_band_top_percent": {"Cl 3p": 57, "Mn 3d": 38, "Sr 4d": 1, "the rest": 3}, "shares_within_0.3_eV_of_the_conduction_band_bottom_percent": {"Tl 6p": 80, "Sr 4d": 3, "Mn 3d": 3, "Cl 3p": 3, "the rest": 10}, "shares_of_the_highest_filled_state_percent": {"Cl 3p": 60, "Mn 3d": 36, "Sr 4d": 1, "the rest": 2}, "shares_of_the_lowest_empty_state_percent": {"Tl 6p": 83, "Sr 4d": 4, "Cl 3p": 1, "the rest": 11}}, "ground_state": {"method": "r²SCAN+U+rVV10", "program": "our DFT code", "energy_above_hull_meV_per_atom": 58, "magnetic_order": "antiferromagnetic"}, "notes_on_the_results": {"notes": ["Part of Tl 6p lies far down, among the s bands, which pull its lower mark down to −14.4 eV, and can pull its centre too, which comes out at −4.38 eV, so neither is given as a value."]}, "run_times": {"this_property": ["Our DFT code, r²SCAN+U+rVV10 single point with density of states, 2 runs (15 atoms, 48 k-points, 486-point k-mesh for the density of states, spin-polarised): 1.7 to 2.0 min each on 16 vCPUs (Intel Xeon).", "Of these, the runs added for the analysis of the shells (methods run: r²SCAN+U+rVV10) used 28 vCPU-minutes.", "Of these, the runs added for the analysis of the band edges (methods run: r²SCAN+U+rVV10) used 32 vCPU-minutes.", "A calculation may also rest on runs that weren't added for it."]}}